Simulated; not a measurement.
{"formula": "MgCrPt6", "space_group": "P4/mmm", "property": "electric field gradients and quadrupole couplings", "method": {"name": "r²SCAN", "program": "dft", "known_error": "These runs use the DFT code's usual PAW data, as the ground state did."}, "notes": ["The gradients are for atoms at rest. Vzz is the tensor's principal value of largest size. A coupling is the size of eQVzz/h, for the isotope's tabulated quadrupole moment Q (Stone, IAEA, INDC(NDS)-0833, 2021). A site's number counts its element's sites in the structure's order.", "Spin–orbit coupling is left out, which can move the gradients at and beside Pt. In our tests it moved some heavy elements' by next to nothing, and Bi's in Bi₂Se₃ by over half.", "The gradients are those of the magnetic state, whose order, uneven filling of the orbitals or slight distortion can give a site a gradient or an asymmetry that the structure's symmetry forbids. Where it makes a site's atoms differ, the largest is given. An NQR line leaves out the hyperfine field of that order, which would split it.", "The remaining notes are on the crystal's structure and ground state.", "r²SCAN can give a metal moments that are too large, or that the real one lacks, and can choose the wrong order."], "caution": "Some of these results are doubtful; see the notes after them.", "values": {"sites": {"Mg": {"Vzz_1e21_V_per_m2": 0.08, "asymmetry": 0.0, "isotope": "25Mg", "quadrupole_coupling_size_MHz": 0.385, "highest_NQR_line_MHz": 0.116}, "Cr": {"Vzz_1e21_V_per_m2": null}, "Pt1": {"Vzz_1e21_V_per_m2": -6.24, "asymmetry": 0.0, "Vzz_axis": "along c"}, "Pt2": {"Vzz_1e21_V_per_m2": -4.77, "asymmetry": 0.0, "Vzz_axis": "along c"}, "Pt3": {"Vzz_1e21_V_per_m2": -5.44, "asymmetry": 0.22, "Vzz_axis": "at right angles to c"}}}, "structure": {"cell": {"a": 3.908, "c": 7.845}, "sites": [["Mg", "1a", 0, 0, 0], ["Cr", "1b", 0, 0, 0.5], ["Pt", "1c", 0.5, 0.5, 0], ["Pt", "1d", 0.5, 0.5, 0.5], ["Pt", "4i", 0, 0.5, 0.254]], "relaxed_in": "r²SCAN", "starting_structure": "a calculated one from the Open Quantum Materials Database"}, "ground_state": {"method": "r²SCAN", "program": "dft", "energy_above_hull_meV_per_atom": 0, "magnetic_order": "antiferromagnetic"}, "notes_on_the_results": {"notes": ["In 10²¹ V/m², Vzz comes out as +0.51 (asymmetry 0.00) at Cr. That isn't given as a value, since it changes much with the k-points.", "By Löwdin's projections in the DFT code, Pt1's d orbitals hold 9.11 electrons, and dxy + dx²−y² − (dxz + dyz)/2 − dz² is +0.16, with z along the axis of Vzz; Pt2's d orbitals hold 8.96 electrons, and dxy + dx²−y² − (dxz + dyz)/2 − dz² is +0.05, with z along the axis of Vzz; Pt3's d orbitals hold 9.02 electrons, and dxy + dx²−y² − (dxz + dyz)/2 − dz² is +0.10, with z along the axis of Vzz. These counts move charge from anions to cations, so they compare only between sites with like neighbours, and to about 0.03 electron. A positive imbalance makes Vzz more positive, but uneven p orbitals, which aren't counted, often outweigh it.", "The gradient at Pt1, Pt2 and Pt3 is what is left of large parts that cancel.", "At Mg, a coarser mesh of k-points may change the gradient by up to a quarter, or by 0.04 × 10²¹ V/m² where it is small.", "We haven't compared a gradient at Pt1, Pt2 and Pt3 with measurement, so the known error doesn't cover it."]}, "run_times": {"this_property": ["r²SCAN single point with electric field gradients (16 atoms, 768 k-points, spin-polarised): 1.7 min on 16 vCPUs (Intel Xeon).", "r²SCAN single point with electric field gradients on a coarser k-mesh as a check (16 atoms, 392 k-points, spin-polarised): 6.1 min on 4 vCPUs (Intel Xeon).", "r²SCAN single point (16 atoms, 392 k-points, spin-polarised): 43 s on 16 vCPUs (AMD EPYC).", "Together these used 64 vCPU-minutes."]}}